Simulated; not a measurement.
{"material": "amorphous SiO₂/largely crystalline HfO₂ with an oxide layer of 50% Be and 50% Ti", "family": "dipole layers between amorphous silica and largely crystalline hafnia", "design": {"dopant": "Ti", "codopant": "Be", "share": 50}, "added_cations_1e14_per_cm2": {"Be": 3.63, "Ti": 3.63}, "method": "Learned potentials made this structure. NEP89 quenched the two films, and PET-MAD relaxed them, and then, with every mass set to 25 u, melted the middle of the stack at 5000 K, held it at 3200 K for 4.5 ps, cooled it to 1400 K in 9 ps and then to 100 K, and relaxed it. r²SCAN at 500 eV (PAW, Γ point, dipole correction) then relaxed it for up to 12 steps, towards 0.12 eV/Å. Atoms tagged 0 stayed where the potentials put them, and those tagged 2 moved as one body. The undoped stacks' and crystalline oxides' values were calculated beforehand in the DFT code, with the same PAW files. A threshold shift is the vacuum step of a blank, which is the same stack with a layer of HfO₂, less this stack's.", "check_against_measurements": "This method missed its check: for six elements, differences between mean shifts were 0.32 V off, where 0.25 was allowed and predicting no change gives 0.44. That supports a large change's direction, and not its size. The other quantities are unchecked. No measured shift was compared for Be. Measured with Ti alone, in other stacks: about +0.25 V for 1 nm of its oxide (Maeng et al., Applied Physics Letters 96, 082905, 2010).", "limits": "There is no silicon channel, gate metal or fixed charge, and the layer was put at the interface by hand. The potentials have no explicit long-range electrostatics. PET-MAD's energies favour large dipoles more than r²SCAN's do, so it probably exaggerates differences between layers. The slab's free faces can set its gap. The melt's height is fixed by an assumed volume for each oxide, which the added thickness mostly repeats.", "note": "This is one small glass. Its step scatters from glass to glass by 0.6 to 1.2 V, depending on the layer, so only the mean of many is a prediction. A state's shares are as the DFT code divides it among the atoms, and another division would give other shares.", "zero_of_the_shifts": "The blank only adds HfO₂ to HfO₂, which should shift nothing, yet its vacuum step lies 0.26 ± 0.05 V from that of the stack with no layer, for an unknown cause. So the zero of these shifts is unsure by about that much, and those from the blank were mostly more negative than the measured ones.", "threshold_shift_of_all_cells_V": {"mean": 0.081, "standard_error": 0.068, "cells": 128, "mean_from_the_stack_with_no_layer": 0.345}, "r2SCAN": {"vacuum_step_hafnia_less_silica_eV": -1.408, "slab_gap_eV": 3.586, "highest_filled_state_shares": {"O": 0.94, "Si": 0.0, "Hf": 0.05, "Ti": 0.01, "Be": 0.0}, "lowest_empty_state_shares": {"O": 0.19, "Si": 0.0, "Hf": 0.06, "Ti": 0.75, "Be": 0.0}, "threshold_shift_V": 0.861, "largest_force_left_eV_per_angstrom": 0.117, "dopants": {"Be": {"effective_coordination_number": 2.97, "oxygen_bond_angstrom": 1.555, "share_of_its_oxygens_on_Si": 0.36, "share_of_its_oxygens_on_Hf": 0.45}, "Ti": {"effective_coordination_number": 4.27, "oxygen_bond_angstrom": 1.863, "share_of_its_oxygens_on_Si": 0.22, "share_of_its_oxygens_on_Hf": 0.56}}, "Si_O_Si_bridges": 42, "oxygens_on_one_Si": 12, "O_O_bonds": 0}, "structure_from_the_learned_potentials": {"cell_angstrom": [10.5, 10.5, 28.0], "elements": "O O Si Si O O O O O Si O O O Si Si Si O O Si O Si O O Si O Si O Si O O O O O O O Si Si O Si O Si Si Si O O O Si Si O Si O O O O Si O O Si O O O O O O Si O O O O O Si O Hf O O O O Hf Hf Hf O O O O O Hf O Hf O Hf O O O O Hf Hf O O Hf O O O Hf Hf Hf O O O O Hf O O Hf O O Hf Hf O O O O O O O O Hf O Hf O O O O Hf O O O Hf Hf O Hf O O Hf O Ti O Ti O O O Be Be Ti O Be O O O Be O O O Ti O", "tags": "01011100010100111110101100111011011000000010000101000001101110110101001122121222111121212111222212121112122211222112112212211112111212212221121211111111111111111111", "positions_angstrom": [[4.548, 9.423, 6.143], [9.843, 3.395, 9.252], [1.286, 8.733, 8.752], [0.702, 2.566, 9.603], [9.49, 4.698, 16.914], [3.341, 0.702, 10.323], [8.358, 1.677, 8.314], [8.595, 7.397, 7.607], [8.01, 4.345, 7.419], [4.191, 6.502, 10.148], [7.079, 8.586, 5.654], [0.809, 1.5, 10.828], [4.397, 6.359, 8.53], [4.321, 5.8, 7.034], [5.263, 8.251, 12.322], [1.829, 9.945, 14.0], [8.82, 8.314, 10.134], [5.728, 3.556, 12.762], [9.332, 5.309, 11.348], [0.946, 1.65, 8.296], [9.365, 7.2, 9.051], [2.76, 8.645, 8.065], [5.889, 1.158, 9.52], [2.583, 3.655, 17.667], [8.089, 6.135, 5.428], [7.242, 4.876, 6.074], [6.812, 8.491, 11.886], [4.362, 1.724, 9.608], [4.603, 9.48, 13.088], [6.336, 0.711, 5.172], [4.515, 7.916, 10.88], [2.624, 6.161, 10.441], [6.229, 2.314, 7.211], [3.649, 4.828, 18.035], [0.446, 5.149, 11.612], [0.662, 1.818, 6.685], [0.393, 9.435, 6.078], [3.767, 2.085, 8.145], [6.037, 2.273, 5.613], [2.039, 2.406, 6.109], [8.977, 3.139, 7.882], [6.831, 1.205, 8.212], [1.908, 0.287, 10.946], [0.237, 0.528, 5.779], [6.647, 10.227, 7.59], [4.456, 2.57, 5.472], [3.451, 2.866, 6.728], [8.349, 8.117, 11.683], [1.895, 8.942, 5.636], [1.947, 4.833, 11.076], [9.952, 2.892, 6.6], [6.951, 3.549, 5.102], [3.434, 4.455, 7.01], [9.718, 8.455, 5.484], [8.378, 7.651, 6.02], [4.524, 3.03, 10.48], [1.804, 3.709, 9.9], [3.227, 8.516, 6.491], [8.692, 6.587, 12.169], [7.459, 5.044, 14.526], [2.076, 10.406, 12.49], [3.613, 6.975, 6.163], [8.556, 4.038, 11.983], [5.138, 5.435, 10.93], [6.135, 9.835, 6.093], [9.064, 5.776, 9.788], [0.512, 7.299, 8.929], [5.208, 6.999, 13.391], [0.296, 9.447, 7.691], [5.799, 5.492, 6.468], [4.653, 4.074, 11.683], [1.366, 9.489, 10.156], [1.496, 0.182, 21.368], [5.331, 8.936, 20.889], [9.263, 7.292, 18.271], [0.128, 0.186, 22.841], [1.216, 7.155, 19.257], [9.333, 1.932, 22.469], [1.495, 7.182, 21.367], [9.333, 8.93, 22.471], [3.376, 2.221, 17.792], [9.25, 10.481, 18.809], [1.352, 3.722, 18.822], [5.722, 0.148, 15.217], [5.376, 7.185, 22.847], [7.466, 7.395, 17.242], [8.188, 0.182, 22.897], [5.348, 5.658, 18.731], [2.608, 1.932, 21.085], [10.418, 5.437, 18.59], [10.404, 3.405, 14.674], [6.404, 1.966, 17.21], [0.129, 7.185, 22.842], [8.188, 3.683, 22.896], [4.08, 8.931, 22.472], [6.745, 7.182, 21.374], [4.335, 4.72, 15.004], [0.081, 5.438, 20.884], [2.5, 0.189, 17.478], [7.856, 1.932, 21.085], [3.737, 9.067, 17.267], [1.294, 0.2, 19.211], [7.832, 3.545, 17.704], [1.496, 3.682, 21.368], [5.156, 9.036, 18.772], [8.187, 7.181, 22.898], [5.376, 0.184, 22.846], [7.857, 5.433, 21.084], [3.224, 7.158, 15.529], [9.694, 8.677, 14.567], [7.859, 8.932, 21.085], [5.377, 3.684, 22.848], [4.08, 5.432, 22.474], [9.928, 6.471, 14.693], [9.196, 3.536, 19.135], [4.081, 1.931, 22.474], [5.207, 1.774, 18.839], [6.538, 7.356, 19.232], [0.081, 8.936, 20.885], [5.33, 5.437, 20.89], [1.118, 5.979, 17.048], [0.128, 3.684, 22.84], [2.935, 3.683, 22.896], [6.682, 9.281, 17.313], [6.219, 3.653, 19.202], [10.248, 1.674, 18.674], [7.151, 5.407, 17.686], [6.745, 0.181, 21.374], [6.391, 0.228, 19.335], [8.902, 1.934, 17.061], [1.211, 8.937, 17.254], [2.936, 0.182, 22.896], [2.605, 7.354, 17.547], [0.081, 1.937, 20.883], [2.609, 8.932, 21.081], [1.347, 8.349, 14.123], [9.332, 5.432, 22.47], [6.744, 3.683, 21.374], [5.329, 1.938, 20.89], [9.837, 1.612, 15.309], [4.0, 7.248, 19.02], [2.935, 7.182, 22.895], [10.419, 8.911, 18.822], [2.608, 5.432, 21.083], [0.318, 4.98, 15.445], [3.923, 0.193, 19.008], [4.871, 6.37, 15.073], [0.378, 0.05, 14.449], [8.016, 2.164, 14.436], [7.956, 7.619, 15.303], [2.828, 4.537, 15.001], [4.483, 10.178, 14.419], [7.044, 0.354, 16.271], [8.688, 10.196, 15.569], [8.376, 6.248, 14.631], [3.073, 4.292, 12.164], [1.794, 5.51, 14.342], [0.823, 1.348, 16.93], [2.068, 7.009, 14.508], [2.994, 10.423, 15.024], [9.194, 8.999, 12.753], [5.489, 6.813, 16.786], [7.46, 3.616, 13.436], [2.067, 3.793, 16.142]]}, "structure_after_r2SCAN": {"cell_angstrom": [10.5, 10.5, 28.0], "elements": "O O Si Si O O O O O Si O O O Si Si Si O O Si O Si O O Si O Si O Si O O O O O O O Si Si O Si O Si Si Si O O O Si Si O Si O O O O Si O O Si O O O O O O Si O O O O O Si O Hf O O O O Hf Hf Hf O O O O O Hf O Hf O Hf O O O O Hf Hf O O Hf O O O Hf Hf Hf O O O O Hf O O Hf O O Hf Hf O O O O O O O O Hf O Hf O O O O Hf O O O Hf Hf O Hf O O Hf O Ti O Ti O O O Be Be Ti O Be O O O Be O O O Ti O", "tags": "01011100010100111110101100111011011000000010000101000001101110110101001122121222111121212111222212121112122211222112112212211112111212212221121211111111111111111111", "positions_angstrom": [[4.548, 9.423, 6.143], [9.831, 3.436, 9.238], [1.286, 8.733, 8.752], [0.705, 2.635, 9.568], [9.587, 5.267, 16.635], [3.345, 0.695, 10.207], [8.358, 1.677, 8.314], [8.595, 7.397, 7.607], [8.01, 4.345, 7.419], [4.165, 6.585, 10.125], [7.079, 8.586, 5.654], [0.821, 1.579, 10.792], [4.397, 6.359, 8.53], [4.321, 5.8, 7.034], [5.303, 8.522, 12.127], [1.846, 10.331, 13.891], [8.886, 8.443, 10.038], [5.654, 3.706, 12.789], [9.272, 5.49, 11.349], [0.946, 1.65, 8.296], [9.37, 7.256, 9.026], [2.76, 8.645, 8.065], [5.907, 1.203, 9.53], [2.653, 4.274, 17.382], [8.089, 6.135, 5.428], [7.242, 4.876, 6.074], [6.834, 8.784, 11.646], [4.378, 1.757, 9.6], [4.659, 9.756, 12.891], [6.336, 0.711, 5.172], [4.522, 8.04, 10.75], [2.596, 6.274, 10.452], [6.229, 2.314, 7.211], [3.69, 5.486, 17.722], [0.381, 5.285, 11.581], [0.662, 1.818, 6.685], [0.393, 9.435, 6.078], [3.767, 2.085, 8.145], [6.037, 2.273, 5.613], [2.039, 2.406, 6.109], [8.977, 3.139, 7.882], [6.831, 1.205, 8.212], [1.908, 0.357, 10.837], [0.237, 0.528, 5.779], [6.647, 10.227, 7.59], [4.456, 2.57, 5.472], [3.451, 2.866, 6.728], [8.367, 8.359, 11.569], [1.895, 8.942, 5.636], [1.885, 4.947, 11.055], [9.952, 2.892, 6.6], [6.951, 3.549, 5.102], [3.434, 4.455, 7.01], [9.718, 8.455, 5.484], [8.378, 7.651, 6.02], [4.488, 3.043, 10.52], [1.763, 3.822, 9.872], [3.227, 8.516, 6.491], [8.632, 6.816, 12.148], [7.54, 5.353, 14.411], [2.17, 10.562, 12.367], [3.613, 6.975, 6.163], [8.452, 4.235, 11.942], [5.068, 5.503, 10.933], [6.135, 9.835, 6.093], [8.989, 5.876, 9.791], [0.512, 7.299, 8.929], [5.334, 7.282, 13.19], [0.296, 9.447, 7.691], [5.799, 5.492, 6.468], [4.578, 4.145, 11.674], [1.336, 9.524, 10.135], [1.587, 0.835, 21.064], [5.422, 9.589, 20.585], [9.352, 7.962, 17.895], [0.218, 0.839, 22.537], [1.285, 7.797, 18.957], [9.424, 2.585, 22.164], [1.586, 7.835, 21.063], [9.424, 9.583, 22.167], [3.459, 2.854, 17.506], [9.352, 11.143, 18.573], [1.423, 4.334, 18.531], [5.716, 0.732, 14.84], [5.467, 7.838, 22.543], [7.522, 8.05, 16.918], [8.279, 0.835, 22.593], [5.435, 6.282, 18.436], [2.699, 2.585, 20.781], [10.471, 6.087, 18.281], [10.36, 3.863, 14.419], [6.474, 2.566, 16.875], [0.219, 7.838, 22.538], [8.278, 4.336, 22.591], [4.171, 9.584, 22.168], [6.835, 7.835, 21.069], [4.37, 5.149, 14.826], [0.171, 6.091, 20.58], [2.598, 0.782, 17.185], [7.947, 2.585, 20.781], [3.809, 9.636, 16.995], [1.395, 0.835, 18.917], [7.908, 4.18, 17.396], [1.586, 4.335, 21.064], [5.246, 9.663, 18.468], [8.278, 7.834, 22.594], [5.467, 0.837, 22.542], [7.948, 6.086, 20.78], [3.298, 7.647, 15.281], [9.722, 9.098, 14.402], [7.949, 9.584, 20.781], [5.467, 4.337, 22.543], [4.171, 6.085, 22.169], [9.956, 6.909, 14.449], [9.249, 4.196, 18.859], [4.172, 2.584, 22.17], [5.303, 2.4, 18.528], [6.625, 8.0, 18.925], [0.172, 9.59, 20.581], [5.421, 6.09, 20.586], [1.185, 6.567, 16.75], [0.218, 4.336, 22.536], [3.026, 4.336, 22.591], [6.694, 9.908, 16.962], [6.29, 4.281, 18.884], [10.342, 2.333, 18.408], [7.279, 6.061, 17.431], [6.836, 0.834, 21.07], [6.48, 0.87, 19.032], [9.017, 2.565, 16.833], [1.294, 9.556, 16.965], [3.027, 0.835, 22.592], [2.686, 7.936, 17.296], [0.171, 2.59, 20.579], [2.7, 9.586, 20.777], [1.341, 8.766, 14.078], [9.423, 6.085, 22.166], [6.835, 4.336, 21.069], [5.42, 2.59, 20.585], [9.939, 2.062, 15.125], [4.088, 7.859, 18.761], [3.026, 7.835, 22.591], [10.497, 9.57, 18.516], [2.699, 6.086, 20.779], [0.363, 5.444, 15.177], [4.021, 0.82, 18.689], [4.909, 6.802, 14.886], [0.406, 0.502, 14.209], [7.945, 2.421, 14.414], [7.948, 8.039, 14.953], [2.865, 4.989, 14.698], [4.503, 10.605, 14.133], [7.071, 1.012, 15.834], [8.77, 10.631, 15.426], [8.398, 6.652, 14.261], [2.992, 4.352, 12.146], [1.857, 5.982, 14.044], [0.905, 1.916, 16.635], [2.117, 7.447, 14.317], [3.042, 10.902, 14.814], [9.222, 9.299, 12.566], [5.549, 7.379, 16.539], [7.385, 3.881, 13.408], [2.072, 4.325, 15.871]]}, "run_times": ["melt and quench of 2 cells with the learned potential PET-MAD, 64 runs (164 atoms): 2,217 to 6,527 s each on 4 vCPUs (AMD EPYC, Intel Xeon).", "r²SCAN relaxation, 128 runs (164 atoms): 104 to 839 s each on 16 vCPUs (AMD EPYC, Intel Xeon).", "HSE06 single point, 4 runs (164 atoms): 380 to 562 s each on 16 vCPUs (AMD EPYC)."]}